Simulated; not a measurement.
{"formula": "Zr2Rh2Ag", "space_group": "P4/mbm", "property": "optical response and colour of a metal", "method": {"name": "r²SCAN", "program": "dft", "known_error": "In our tests on 21 metals, its reflectance near 633 nm missed the measured one by 4 percentage points in the median, but by 19 to 28 in copper, TiN and AuAl₂, and in an earlier test by 38 in VN."}, "notes": ["The spectrum is that of independent particles, without local fields or spin–orbit coupling. The free electrons' damping isn't calculated, but taken as 0.1 eV. The transitions between bands are smeared by 0.1 eV, and their lifetimes, which would smooth peaks and dips, are left out.", "A reflectance is a flat surface's at normal incidence, and the colour is that of its mirror reflection in daylight. They and ε are means over polarisations. The film is free-standing and has that mean ε, and the sunlight is AM1.5G. The sphere is far smaller than the wavelength, and a value for a range is a mean over photon energy.", "r²SCAN puts the filled d bands of Ag too high, so any transitions from them begin too low, in a true metal by some tenths of an eV.", "The lowest plasmon is taken as the first energy at which ε₁ rises through zero with an ε₂ under 2, or under 5 if that zero is sharp. The strongest peak of energy loss can lie far higher. Over 8 eV ε₁ often grazes zero, so the plasmon can be many eV wide, and another zero could have counted. Its energy hasn't been tested against measurement."], "values": {"unscreened_plasma_energy_of_free_electrons_eV": 3.53, "least_unscreened_plasma_energy_over_polarisations_eV": 2.76, "polarisation_of_plasmon_and_onset": "across c", "lowest_plasmon_eV": 11.61, "interband_onset_eV": null, "reflectance_percent": {"450 nm": 47, "550 nm": 46, "633 nm": 49, "650 nm": 49}, "permittivity_at_633_nm": {"ε1": 2.3, "ε2": 17}, "interband_ε2": {"0.5 eV": 101, "0.75 eV": 51, "1 eV": 33, "1.25 eV": 24, "1.5 eV": 20, "2 eV": 17, "3 eV": 16, "5 eV": 12}, "colour_CIELAB": {"L*": 74, "a*": 2, "b*": 0, "C*": 2}, "sunlight_absorbed_by_an_opaque_piece_percent": 44, "daylight_through_a_10_nm_film_percent": 27, "width_of_hyperbolic_range_eV": 0.0, "absorption_of_a_small_sphere_in_water_um2_per_um3": {"400 to 700 nm": 14, "700 to 1350 nm": 6.4}, "mean_interband_ε2_from_800_to_2500_nm": 40}, "structure": {"cell": {"a": 7.532, "c": 3.199}, "sites": [["Zr", "4g", 0.1631, 0.6631, 0], ["Rh", "4h", 0.3637, 0.8637, 0.5], ["Ag", "2b", 0, 0, 0.5]], "relaxed_in": "r²SCAN", "starting_structure": "a calculated one from the Alexandria database"}, "ground_state": {"method": "r²SCAN", "program": "dft", "energy_above_hull_meV_per_atom": 74, "magnetic_order": "none"}, "notes_on_the_results": {"notes": ["The free electrons' plasma energy is 3.53 eV (3.9 across c and 2.8 along c). The plasmon is given for light polarised across c, where the crystal conducts best. That polarisation's ε₁ first rises through zero at 1.73 eV, but with an ε₂ of 16 that is too damped to count as a plasmon. The lowest zero that is sharp, or has little loss, is the plasmon at 11.61 eV.", "For light polarised across c, the ε₂ of the transitions between bands is already over 1 at 0.3 eV, the lowest energy that is looked at, so no onset is given. A clear window, in which it stays under 1 just above the plasmon, is looked for only where the plasmon lies under 5 eV.", "At 633 nm, depending on the polarisation, it reflects 48% across c and 51% along c, a contrast of 3 points.", "The absorption of a small sphere of it in water has no strong, clear peak between 0.5 and 5 eV, but rises to 42 μm² per μm³ by 5 eV. The sphere's plasmon needs ε₁ near −3.5 and a small ε₂.", "From 3.05 eV to 4.46 eV, ε₁ is negative for one polarisation and positive for another, and that is the widest of several such stretches. But to count as hyperbolic it has to be larger in size than ε₂ in both, and no such range is 0.05 eV wide. Within that stretch it comes nearest at 3.41 eV, where ε is 3.1 + 15i across c and −3.6 + 17i along c."]}, "run_times": {"this_property": ["r²SCAN single point with independent-particle optics (10 atoms, 350 k-points, 175-point k-mesh for the optics, 174 bands, k·p interpolation between the k-points): 99 s on 4 vCPUs (AMD EPYC)."]}}